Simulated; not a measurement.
{"formula": "VMoO5", "space_group": "P4/n", "property": "relaxed structure and ground state", "method": {"name": "vdW-DF2", "program": "VASP 6.6.1", "in_general": "The crystal is relaxed with density functional theory in VASP, a plane-wave PAW code, using vdW-DF2, a nonlocal van der Waals functional, with spin. DFT starts from a learned potential's guess (PET-MAD or PET-OMat) where that lies near the starting structure, and from the starting structure too where the guess goes far. A few collinear magnetic orders are tried wherever a moment survives, and the relaxation keeps the starting symmetry unless such an order lowers it. All this is at 0 K, for perfectly ordered crystals, without zero-point energy, spin–orbit coupling or a Hubbard U. VASP gives the energies, forces and stresses, and our own optimiser moves the atoms and the cell, with the stress corrected for the finite cutoff.", "caveats": ["This functional's exchange is a GGA's, which makes a magnetic insulator's gap far too narrow, or closes it. In our test rev-vdW-DF2 gave NiCl₂ 1.0 eV, where HSE06 gave 4.2."]}, "notes": ["This functional's exchange is a GGA's, which makes a magnetic insulator's gap far too narrow, or closes it. In our test rev-vdW-DF2 gave NiCl₂ 1.0 eV, where HSE06 gave 4.2."], "structure": {"origin_choice": 2, "cell": {"a": 6.751, "c": 4.531}, "sites": [["V", "2c", 0.25, 0.25, 0.3379], ["Mo", "2a", 0.25, 0.75, 0], ["O", "2c", 0.25, 0.25, 0.6965], ["O", "8g", 0.0341, 0.7329, 0.7678]], "relaxed_in": "vdW-DF2", "starting_structure": "a measured one from the Crystallography Open Database", "before_relaxation": {"space_group": "P4/n", "origin_choice": 2, "cell": {"a": 6.608, "c": 4.265}, "sites": [["V", "2c", 0.25, 0.25, 0.3395], ["Mo", "2a", 0.25, 0.75, 0], ["O", "2c", 0.25, 0.25, 0.7327], ["O", "8g", 0.0377, 0.7034, 0.7597]]}}, "values": {"volume_Å3_per_atom": 14.75, "density_g_per_cm3": 3.65, "formation_energy_eV_per_atom": -2.481, "band_gap_eV": 0.82, "least_direct_gap_eV": 0.82, "magnetic_order": "antiferromagnetic", "net_spin_moment_μB_per_formula_unit": 0.0, "largest_atomic_spin_moment_μB": 0.55}, "measured": ["Measured at an unlisted temperature: a = 6.608 Å and c = 4.265 Å (Acta Chemica Scandinavica 20, 722, 1966; COD 1535988). The relaxed volume is 10.9% larger. In the measured cell, the relaxed fractional coordinates put every atom within 0.20 Å of its measured place."], "notes_on_the_results": {"notes": ["Relaxed VMoO₅: space group P4/n, 14 atoms in the primitive cell, 14.75 Å³ per atom, 3.65 g/cm³", "Neighbours: V has 5 O (1 at 1.62 and 4 at 1.98 Å) [VO₅ square pyramid]. Mo has 4 O at 1.80 Å [MoO₄ tetrahedron]. O1 has 1 V at 1.62 Å. O2 has 1 Mo at 1.80 Å and 1 V at 1.98 Å (Mo–O–V 157°). The shortest V–Mo distance is 3.71 Å.", "The strongest bonds, judged by their lengths, form layers, and the shortest contact between those is V–O at 2.91 Å.", "DFT ends in this structure both from the starting structure and from a learned potential's guess.", "Formation energy: −2.481 eV per atom, from bcc V (space group Im-3m), bcc Mo (space group Im-3m) and O₂ molecules.", "Magnetism: antiferromagnetic, with no net moment. Spins are parallel out to 4.53 Å, and opposed in all of the V–V pairs at 4.99 Å and in all at 5.67 Å. The spins form alternating (100) layers, 3.4 Å apart. The moments within atomic spheres, whose radii are about 0.4 of each atom's shortest bond and so grow with it, are V ±0.55, O1 ±0.06 μB.", "No state is clearly lower than this one, of those found from nine collinear starts. On the structure relaxed from parallel spins, rougher runs with fewer k-points give the states these energies in meV per V, by the share of V–V pairs that are opposed: all at 4.52 Å, none at 4.97 Å and none at 6.72 Å, −43; this order (none at 4.52 Å, all at 4.97 Å and none at 6.72 Å), −41; all at 4.52 Å, half at 4.97 Å and half at 6.72 Å, −24; none at 4.52 Å, half at 4.97 Å and half at 6.72 Å, −24; parallel, 0. With each relaxed and with the full k-points, this state lies 48 meV per V below parallel spins. The list leaves out further states, from −22 up.", "Band gap (vdW-DF2): 0.82 eV, direct, at M. The valence bands are as high at a point near k = (0.5, 0.5, 0.25), to within 0.01 eV. Here k is in the reciprocal axes of the conventional cell."]}, "run_times": {"this_calculation": ["VASP, vdW-DF2 single point, 10 runs (14 atoms): from 45 s (48 k-points, light settings) to 3.6 min (128 k-points, spin-polarised) on 16 vCPUs, summing to 17 min.", "VASP, vdW-DF2 single point, 6 runs (28 atoms, spin-polarised, light settings): from 3.2 min (36 k-points) to 4.3 min (32 k-points) on 32 vCPUs (AMD EPYC), summing to 23 min.", "The learned potential PET-OMat, finite-difference Hessian to precondition DFT's relaxation, 12 runs: from 10 s (14 atoms) to 13 s (28 atoms) on 4 vCPUs (AMD EPYC), summing to 2.3 min.", "VASP, vdW-DF2 relaxation, 9 runs (14 atoms): from 5.1 min (48 k-points, spin-polarised, 3 steps) to 14 min (128 k-points, spin-polarised, 3 steps) on 16 vCPUs, summing to 78 min.", "VASP, vdW-DF2 relaxation, 3 runs (28 atoms, spin-polarised): from 8.5 min (36 k-points, 3 steps) to 18 min (64 k-points, 5 steps) on 32 vCPUs (AMD EPYC), summing to 43 min.", "VASP, vdW-DF2 single point with band energies (14 atoms, 128 k-points, bands at 91 k-points, spin-polarised): 9.0 min on 16 vCPUs (AMD EPYC).", "Together these used 64 vCPU-hours."]}}